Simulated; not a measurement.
{"subject": "Diffusion of one Mn adatom on bare TiN(100)", "series": ["Adatoms on bare TiN(100), in which the adatom changes", "Mn adatoms on bare faces of compounds and semiconductors, in which the substrate changes"], "substrate": "The cell has Ti₃₆N₃₆ and one adatom, in 8.96 × 8.96 Å at 90°, and is 21.9 Å high. The slab was cut from the bulk crystal, with 4 atomic layers. The lowest 2 are held at the bulk's places. Its lattice constants are r²SCAN+rVV10's. The clean slab was relaxed in each semilocal method, also from one random shake, which found nothing lower by over 0.02 eV.", "method": {"r²SCAN+rVV10": "Plane-wave PAW in the DFT code, with a cutoff of 510 eV (the middle of a smooth one), 4 × 4 k-points shifted off Γ, Gaussian smearing of 0.15 eV extrapolated to zero, and a dipole correction. Spin is collinear, with a free moment. Each site and saddle is converged to 0.03 eV/Å on DFT's own forces, and each saddle's DFT curvature along its path is negative or nearly zero, unless a doubt says otherwise. Forces had an SCF tolerance of 1e-6 eV an atom, which is looser than the default. Each energy had the default, and the program's search for lower electronic states.", "rev-vdW-DF2": "Converged in the same way in the same cell, with a cutoff of 510 eV. Its points began at r²SCAN+rVV10's, and it had no search of its own for other sites or paths.", "RPBE": "Converged in the same way in the same cell, with a cutoff of 510 eV. Its points began at r²SCAN+rVV10's, and it had no search of its own for other sites or paths.", "search": "The learned potential PET-OMat-S v1.0.0, corrected to this case's 12 r²SCAN+rVV10 points, proposed the structures. From 6 unlike places it found 1 site and traced 1 path between sites. Exchange with the surface's atoms isn't covered. Every energy here is DFT's, but which sites a saddle joins, and the stability of each point in other directions, rest on that corrected potential.", "left_out": "The energies have no zero-point or thermal part, and no spin–orbit coupling. The cell is neutral, and the surface has no defects but those named."}, "known_errors": ["Against 87 measured barriers on flat faces, mostly of metals, r²SCAN+rVV10's median error is 26% (0.08 eV), more often too high than too low, which misses our mark of 20%. Between cases that share an adatom or a substrate and differ by over 0.1 eV, it has the right order in 169 of 186 pairs, with a mean error of 47% of the mean difference. The measurements have errors too, and those of different laboratories sometimes differ severalfold. Only 9 of them aren't on metals (Ge(001), Si(001), TiO2(110), graphene), and there the median error is 31% (0.09 eV), or 26% in PBEsol.", "Against 26 measured adsorption energies of metal atoms, nearly all on metals, r²SCAN+rVV10's median error is 26% (0.53 eV; always guessing the measured median gives 15%), and it binds too strongly in 21. That misses our mark of 10%.", "A harder search from other starts, begun on another potential, was made for 19 random cases of this sort (4 slower ones, on the less symmetric faces above all, had not ended, and may do worse). It changed 1 of 18 barriers by over 0.03 eV (+0.12 eV), and 3 more had a value in only one of the searches. Rearranged structures are only met by chance, and it met one over 0.1 eV below the usual search's lowest in 4 of those cases. In one its lowest site was 0.1 eV (3%) lower.", "Thicker or wider slabs of this sort weren't tried with an adatom."], "meanings": "An adsorption energy is from the clean slab and the free atom, and is negative where the atom binds. A barrier for hopping is the highest saddle on the lowest route that was found from the adatom's lowest site to a copy of it, less that site's energy. A structure counts as rearranged, and not as a site, if an atom of the slab has left its place, or if the adatom lies over 2 Å below where it would touch the slab from above (by covalent radii).", "doubts": ["Some of these results are doubtful; see the notes after them."], "energies_eV": {"barrier for hopping, in the easiest direction": {"r²SCAN+rVV10": 0.265, "rev-vdW-DF2": 0.264, "RPBE": 0.218}, "adsorption energy": {"r²SCAN+rVV10": -1.601, "rev-vdW-DF2": -1.585, "RPBE": -1.018}}, "agreement_between_methods": ["The barrier for hopping spans 0.047 eV among these 3 methods, or 19% of their mean size.", "The adsorption energy spans 0.583 eV among these 3 methods, or 42% of their mean size.", "They agree on the sign of each energy that more than one of them gives."], "rates_per_second": {"about": "At 25, 100, 250 and 400 °C, for crossing one copy of that saddle from the site that its barrier counts from, by transition-state theory with no tunnelling or recrossing. Every method takes r²SCAN+rVV10's prefactors, which treat the adatom alone, on a held slab, as a quantum harmonic oscillator. The prefactors haven't been checked against measurements, and an error of 0.1 eV in a barrier changes a rate 49-fold at 25 °C and 5.6-fold at 400 °C.", "hopping, in the easiest direction": {"prefactor": "1.6e12, 1.6e12, 1.6e12, 1.6e12 (from vibrations of 2.1, 2.1 and 5.9 THz at the site, and 3.8 and 4.1 THz across the saddle)", "r²SCAN+rVV10": "5.4e7, 4.3e8, 4.5e9, 1.7e10", "rev-vdW-DF2": "5.6e7, 4.4e8, 4.6e9, 1.7e10", "RPBE": "3.4e8, 1.8e9, 1.3e10, 3.7e10", "fastest_over_slowest": "6.2, 4.3, 2.8, 2.2"}}, "routes_in_r²SCAN+rVV10": {"barrier for hopping, in the easiest direction": "Routes of this height span the whole plane. On the corrected potential one of them has 1 move, of 3.0 Å, and advances by (0.0, -3.0) Å."}, "sites_and_saddles_in_r²SCAN+rVV10": {"lowest site": {"nearest_neighbours_A": "1 N at 2.01, 4 Ti at 3.00", "height_over_the_clean_slab's_outermost_atom_A": 1.98, "most_displaced_atom_of_the_slab": "Ti, by 0.07 Å", "adatom's_Bader_charge_e": 0.09, "adatom's_Hirshfeld_moment_muB": 4.77, "cell's_moment_muB": 3.97, "change_in_the_work_function_eV": 0.86, "atoms_around_the_adatom_A": "Mn 0.00 0.00 0.00; N 0.00 0.00 -2.01; Ti -1.52 1.52 -2.09; Ti -1.52 -1.53 -2.09; Ti 1.53 1.52 -2.09; Ti 1.53 -1.53 -2.09; N 0.00 3.01 -2.00; N -3.01 0.00 -2.00; N 3.01 0.00 -2.00; N 0.00 -3.01 -2.00; Ti 0.00 0.00 -4.07"}, "saddle of the hop": {"energy_over_the_lowest_site_eV": 0.265, "nearest_neighbours_A": "1 N at 2.46, 1 N at 2.47, 2 Ti at 2.62", "height_over_the_clean_slab's_outermost_atom_A": 1.98, "most_displaced_atom_of_the_slab": "Ti, by 0.11 Å", "adatom's_Bader_charge_e": 0.12, "adatom's_Hirshfeld_moment_muB": 4.68, "cell's_moment_muB": 3.46, "change_in_the_work_function_eV": 0.67, "adatom's_rough_share_of_the_motion_along_the_path": 0.94, "atoms_around_the_adatom_A": "Mn 0.00 0.00 0.00; N -1.49 0.00 -1.96; N 1.50 0.00 -1.96; Ti 0.01 -1.59 -2.08; Ti 0.01 1.59 -2.08; N -1.49 3.00 -1.99; N -1.49 -3.00 -2.00; N 1.51 3.00 -2.00; N 1.51 -3.00 -1.99; Ti -2.98 -1.50 -2.13; Ti -2.98 1.50 -2.13; Ti 3.00 1.50 -2.13; Ti 3.00 -1.50 -2.13"}}, "clean_surface": {"work_function_eV": {"r²SCAN+rVV10": 2.79, "rev-vdW-DF2": 3.18, "RPBE": 2.71}, "top_layer's_d_band_centre_from_the_Fermi_level_eV": {"r²SCAN+rVV10": {"Ti": 0.83}}}, "free_atom": {"moment_muB": {"r²SCAN+rVV10": 5.0, "rev-vdW-DF2": 5.0, "RPBE": 5.0}}, "notes_on_the_results": {"doubts": ["For the clean slab, the program warned in r²SCAN+rVV10 that it couldn't rule out a lower magnetic state.", "For the lowest site and saddle of the hop, the program warned in RPBE that some electron density remains in the middle of the vacuum."]}, "run_times": ["r²SCAN+rVV10 relaxation of a clean slab (72 atoms): 568 s on 16 vCPUs (AMD EPYC).", "search for sites and paths on the learned potential PET-OMat-S v1.0.0 (73 atoms): 73 s on 8 vCPUs (Intel Xeon).", "r²SCAN+rVV10 single points that steer the search in the DFT code, 3 runs (73 atoms): 256 to 508 s each on 16 vCPUs (Intel Xeon, Intel Xeon 6975P-C).", "search for sites and paths on the learned potential PET-OMat-S v1.0.0, corrected to the DFT points so far, 2 runs (73 atoms): 120 to 159 s each on 8 vCPUs (AMD EPYC, Intel Xeon).", "r²SCAN+rVV10 points that settle a minimum, and its search for lower states, in the DFT code (73 atoms): 880 s on 16 vCPUs (Intel Xeon 6975P-C).", "r²SCAN+rVV10 points that settle a saddle, and its search for lower states, in the DFT code (73 atoms): 936 s on 16 vCPUs (Intel Xeon).", "r²SCAN+rVV10 single point of a clean slab, with the search for lower states, in the DFT code (72 atoms): 603 s on 16 vCPUs (AMD EPYC).", "r²SCAN+rVV10 states of a free atom in the DFT code (1 atoms): 39 s on 8 vCPUs (AMD EPYC).", "r²SCAN+rVV10 single points for the adatom's vibrations in the DFT code, 2 runs (73 atoms): 1,171 to 1,521 s each on 16 vCPUs (Intel Xeon).", "rev-vdW-DF2 relaxation of a clean slab, 2 runs (72 atoms): 22 to 269 s each on 16 vCPUs (AMD EPYC).", "rev-vdW-DF2 single point of a clean slab, with the search for lower states, in the DFT code (72 atoms): 230 s on 16 vCPUs (AMD EPYC).", "rev-vdW-DF2 states of a free atom in the DFT code (1 atoms): 78 s on 8 vCPUs (Intel Xeon).", "rev-vdW-DF2 points that settle a minimum, and its search for lower states, in the DFT code (73 atoms): 664 s on 16 vCPUs (Intel Xeon Platinum 8488C).", "rev-vdW-DF2 points that settle a saddle, and its search for lower states, in the DFT code (73 atoms): 669 s on 16 vCPUs (Intel Xeon 6975P-C).", "RPBE relaxation of a clean slab, 2 runs (72 atoms): 26 to 219 s each on 16 vCPUs (AMD EPYC).", "RPBE single point of a clean slab, with the search for lower states, in the DFT code (72 atoms): 207 s on 16 vCPUs (AMD EPYC).", "RPBE states of a free atom in the DFT code (1 atoms): 37 s on 8 vCPUs (Intel Xeon).", "RPBE points that settle a minimum, and its search for lower states, in the DFT code (73 atoms): 483 s on 16 vCPUs (AMD EPYC 9755).", "RPBE points that settle a saddle, and its search for lower states, in the DFT code (73 atoms): 637 s on 16 vCPUs (Intel Xeon 6975P-C)."]}